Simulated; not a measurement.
{"formula": "PtZnAl4", "space_group": "I4_1/amd", "property": "orbital make-up of the electronic states", "method": {"name": "r²SCAN, with Löwdin's projections of the states", "program": "our DFT code", "known_error": "In our tests on 61 crystals, our DFT code and VASP agreed within 0.05 eV on a centre and 1 point on a share nine times in ten, but another choice of orbitals often changes a share by 10 to 60% of itself, and typically moves a centre by 0.1 eV, or by 0.3 for an early metal's d and 0.7 for a metal's p."}, "notes": ["Our DFT code projects the states on free atoms' orbitals, made orthogonal by Löwdin's method, and our own script averages over energy, so counts and shares are approximate.", "A shell's centre is the mean energy of the middle 80% of its filled states, over all its element's atoms, and its marks are the means around their 10% and 90% points. Its count includes its share of the bonds, so a formally empty shell has one too.", "In our tests against measurement (in arXiv:1505.05245 and arXiv:2007.11150), r²SCAN put the d states of Zn and Cd 1.6 to 3.2 eV too high.", "Energies are from the Fermi level, and states are counted down to −12 eV, or −17 for Zn 3d and Al 3p. A shell may have gaps between its marks, so its centre is a mean and needn't be a level. Weight in a distant band can pull a mark far out, and the centre too.", "Densities of states are of both spins, and are converged to about 5%, except beside narrow peaks and in dips. Those at the Fermi level are averaged over about 0.1 eV, so beside a steep edge they take in its tail.", "The rest of the states lies in shells that aren't named, such as most elements' outer s, or in no orbital, as between the atoms. Most metals' empty p shells aren't projected on, so their neighbours' counts and shares take in part of that weight.", "These states are calculated without spin–orbit coupling, which would split Pt 5d."], "structure": {"origin_choice": 2, "cell": {"a": 5.905, "c": 11.812}, "sites": [["Pt", "4a", 0, 0.75, 0.125], ["Zn", "4b", 0, 0.25, 0.375], ["Al", "16f", 0.2453, 0, 0]], "relaxed_in": "r²SCAN", "starting_structure": "a calculated one from the Alexandria database"}, "values": {"filled_shells": {"Pt 5d": {"electrons_per_atom": 9.0, "centre_eV": -4.63, "lower_mark_eV": -6.0, "upper_mark_eV": -2.8}, "Zn 3d": {"electrons_per_atom": 9.9, "centre_eV": -8.03, "lower_mark_eV": -8.2, "upper_mark_eV": -7.8}, "Al 3p": {"electrons_per_atom": 2.2, "centre_eV": -3.71, "lower_mark_eV": -8.0, "upper_mark_eV": -0.7}}, "states_at_the_fermi_level_per_eV_per_atom": 0.31, "mean_states_per_eV_per_atom_in_ranges_from_the_fermi_level": {"−1.5 to 0 eV": 0.35, "−0.3 to 0 eV": 0.29, "0 to 0.3 eV": 0.3, "0 to 1.5 eV": 0.2}, "shares_at_the_fermi_level_percent": {"Al 3p": 71, "Pt 5d": 7, "Zn 3d": 1, "the rest": 22}, "states_at_the_fermi_level_per_eV_per_atom_of_its_element": {"Pt 5d": 0.12, "Zn 3d": 0.012, "Al 3p": 0.33}}, "ground_state": {"method": "r²SCAN", "program": "our DFT code", "energy_above_hull_meV_per_atom": 0, "magnetic_order": "none"}, "notes_on_the_results": {"notes": ["Within 1.5 eV of the Fermi level the density of states, per eV and atom and averaged over about 0.1 eV, is highest (0.41) at −1.30 eV. Within 1.5 eV of the Fermi level it is lowest (0.12) at +1.20 eV.", "The remaining notes are on the crystal's structure and ground state.", "The crystal's relaxation began in space group Fddd with 12 atoms in the primitive cell, and ended within 0.03 Å of the higher symmetry of space group I4_1/amd."]}, "run_times": {"this_property": ["Our DFT code, r²SCAN single point with density of states (12 atoms, 7×7×7 k-mesh, 13×13×13 k-mesh for the density of states): 16 s on 16 vCPUs (AMD EPYC)."]}}